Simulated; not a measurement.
{"formula": "MnVF4", "space_group": "P2_1/c", "property": "altermagnetism and spin splitting", "method": {"name": "r²SCAN+U (U = 1.7 eV on Mn and 1 eV on V)", "program": "dft", "known_error": "Its classing of a given order agreed with a second analysis for all 137 antiferromagnets in our tests, and r²SCAN overstated the largest splitting by 40% in the one metal that we set against photoemission (Yang et al., arXiv:2405.12575)."}, "notes": ["The remaining notes are on the crystal's structure and ground state.", "In our tests on five chlorides and bromides, the gap in r²SCAN with a U was up to 1.5 eV too narrow. We have tested no fluoride, whose gap may be several eV too narrow.", "r²SCAN+U can choose the wrong magnetic order, or give one to a crystal that really has none."], "caution": "The crystal's structure or ground state is in some doubt; see the notes after the results.", "values": {"is_altermagnet": true, "largest_spin_moment_within_a_sphere_μB": 4.25, "wave_type": "d", "mean_splitting_in_the_top_1_eV_of_filled_states_eV": 0.006, "mean_splitting_in_the_bottom_1_eV_of_empty_states_eV": 0.005, "largest_splitting_in_those_filled_states_eV": 0.032, "is_clearly_below_other_sorts_of_order": true, "best_other_order_less_best_altermagnet_meV_per_magnetic_atom": 2.0}, "structure": {"cell": {"a": 5.859, "b": 4.841, "c": 5.847, "beta": 111.51}, "sites": [["Mn", "2a", 0, 0, 0], ["V", "2d", 0.5, 0, 0.5], ["F", "4e", 0.1548, 0.1887, 0.3526], ["F", "4e", 0.35, 0.6981, 0.6577]], "relaxed_in": "r²SCAN+U (U = 1.7 eV on Mn and 1 eV on V)", "starting_structure": "a calculated one from the Alexandria database"}, "ground_state": {"method": "r²SCAN+U", "program": "dft", "energy_above_hull_meV_per_atom": 2, "magnetic_order": "antiferromagnetic"}, "notes_on_the_results": {"notes": ["In the calculated order, spins are parallel out to 3.29 Å, and opposed in all of the Mn–Mn pairs at 3.80 Å and in all of the V–V pairs at 3.80 Å. The real crystal's pattern can be another.", "It is an altermagnet, of d-wave type. No translation or inversion takes one spin's atoms to the other's, but a twofold screw rotation does. So the two spins' bands are split, with a sign that changes across two surfaces through Γ. Of the orders that were searched, the best that isn't an altermagnet lies 2 meV per Mn or V atom higher. An order that alternates from cell to cell is no altermagnet. For each of the 7 distinct ways to double the cell, the one that is most like this order was also run, with no atom moved from this order's own relaxed structure. The lowest of those, which alternates across the (001) planes, lies 2.4 meV per Mn or V atom higher. The energy that is given for the best other order counts the lowest of the doubled cells too.", "The splittings leave out spin–orbit coupling, and are between each band and the same band of the other spin at its k-point. A mean splitting is over a mesh of 1,009 k-points that is skewed to keep off the planes where symmetry allows no splitting. The largest splitting found in the top 1 eV of the filled states is 0.032 eV, between −0.19 and −0.16 eV from the valence top, at a point near k = (0.23, 0.27, −0.24). Bands are paired in order of energy, which understates a splitting where they cross. Here k is in the reciprocal axes of the conventional cell.", "The remaining notes are on the crystal's structure and ground state.", "In rougher runs, whose k-points may differ, another magnetic order lies only 2.3 meV per Mn or V atom above the one that is given, and has a gap in r²SCAN+U that is about 0.3 eV narrower."]}, "run_times": {"this_property": ["r²SCAN+U single point with band energies (12 atoms, 240 k-points, bands at 504 k-points, spin-polarised): 31 s on 16 vCPUs (AMD EPYC).", "r²SCAN+U single point, 8 runs (spin-polarised): from 16 s to 26 s (both of those: 24 atoms, 96 k-points) on 16 vCPUs (AMD EPYC), summing to 2.6 min.", "Together these used 50 vCPU-minutes."]}}